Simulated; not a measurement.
{"formula": "HfSnO4", "space_group": "Cmmm", "property": "self-trapping of a carrier as a small polaron", "of": {"carrier": "electron"}, "method": {"name": "r²SCAN supercell at one k-point, searched from several distortions in PBEsol, with the carrier's self-interaction avoided by taking its energy from an orbital of the distorted, neutral cell and its forces from a run with a twentieth of it, and corrected for the cell's size", "program": "VASP 6.6.1, with our DFT code for the permittivities, and pydefect 0.10.1 for the correction", "known_error": "In 34 cases in oxides and halides, of which only three were free holes, it agreed with measurement on whether a carrier traps itself."}, "notes": ["A starting distortion around a single atom was calculated for Sn and Hf, and for no other element.", "The values leave out spin–orbit coupling.", "The remaining notes are on the crystal's structure and ground state.", "The gap in r²SCAN is typically 20 to 30% too narrow, by our tests."], "structure": {"cell": {"a": 6.779, "b": 6.831, "c": 3.201}, "sites": [["Hf", "2a", 0, 0, 0], ["Sn", "2c", 0.5, 0, 0.5], ["O", "4h", 0.1957, 0, 0.5], ["O", "4i", 0, 0.3062, 0]], "relaxed_in": "r²SCAN", "starting_structure": "a calculated one, made by putting other elements into a structure from the Materials Project or the Crystallography Open Database and relaxing it with the learned potential PET-OMat"}, "values": {"trapping_energy_eV": 0.0}, "ground_state": {"method": "r²SCAN", "program": "our DFT code", "energy_above_hull_meV_per_atom": 26, "magnetic_order": "none"}, "notes_on_the_results": {"notes": ["The supercell has 72 atoms, and its images lie 9.6 Å apart. In that cell, at one mean-value k-point, away from Γ, VASP relaxed three starting distortions with PBEsol, and then with r²SCAN the lowest that stayed localised and the likeliest that didn't. In r²SCAN, at that k-point, the undistorted cell's lowest empty orbital is 40% on Sn, 31% on Hf and 29% on O, counting only what lies within spheres about the atoms, which would miss much of it if it is s-like.", "No self-trapped electron was found. Held on a single Sn (one with 6 O neighbours), it costs 0.51 eV more than a free electron at the conduction-band bottom, and is on the verge of spreading out. So the trapping energy is given as 0. A large polaron, wider than the cell, isn't ruled out."]}, "run_times": {"this_property": ["Our DFT code, r²SCAN single point (6 atoms, 128 k-points): 15 s on 4 vCPUs (AMD EPYC 7R43).", "Our DFT code, r²SCAN DFPT Γ-point phonons, permittivity and Born charges with their ground state (6 atoms, 128 k-points, further k-points of its own for the field's response): 26 s on 4 vCPUs (Intel Xeon 6975P-C).", "pydefect, finite-size charge corrections, 3 runs: 2 to 5 s each on 4 vCPUs (AMD EPYC), summing to 11 s."]}}